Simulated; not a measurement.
{"formula": "FrGdW2O8", "space_group": "C2/c", "property": "refractive index and optical absorption", "method": {"name": "r²SCAN+U by independent particles, moved to HSE06's gap, without excitons, local fields, phonons or spin–orbit coupling", "program": "dft", "known_error": "We have no test on magnets, and in our tests on 54 other crystals with direct gaps over 1.2 eV, it missed the refractive index measured below the gap by 3% on average."}, "notes": ["In a magnet one shift for all transitions is crude, and those within an ion's own shell, which colour many such crystals, are missing. If p, d or f levels of W form a band edge, spin–orbit coupling mixes them, which can brighten a weak or forbidden transition, though not one that parity forbids, and can shrink the spread between polarisations. r²SCAN+U misplaces the f levels of Gd, so the transitions from or to them are unreliable.", "Spin–orbit coupling, which is left out, narrows the band gap by an estimated 0.11 eV, and may move the onsets by as much.", "The onsets share the error of HSE06's gap. In our tests on 35 oxides of early transition metals to which it gave over 4 eV, HSE06's gap was always wider than the measured one, mostly an edge of absorption, by 1.0 eV on average.", "The remaining notes are on the crystal's structure and ground state.", "Nearly all the compounds of Fr from which the hull is built are copies of like elements' compounds, so a missing competing phase is likelier than usual.", "In our tests on oxides, the gap in r²SCAN with a U missed measured ones by 0.5 eV on average, and was about as often too wide as too narrow.", "With spin–orbit coupling a gap in r²SCAN+U is usually too narrow, so it needn't be nearer the real one than the gap without.", "r²SCAN+U can choose the wrong magnetic order, or give one to a crystal that really has none."], "caution": "The crystal's structure or ground state is in some doubt; see the notes after the results.", "structure": {"cell": {"a": 10.837, "b": 10.749, "c": 7.643, "beta": 130.15}, "sites": [["Fr", "4e", 0, 0.196, 0.25], ["Gd", "4e", 0, 0.7737, 0.25], ["W", "8f", 0.1911, 0.4962, 0.7245], ["O", "8f", 0.022, 0.3943, 0.9682], ["O", "8f", 0.1382, 0.0789, 0.7066], ["O", "8f", 0.1832, 0.4357, 0.4293], ["O", "8f", 0.2261, 0.1548, 0.1334]], "relaxed_in": "r²SCAN+U (U = 3 eV on W)", "starting_structure": "a guess, made by putting other elements into another crystal's structure, with its cell estimated from like compounds, by learned potentials and a fit to DFT's volumes"}, "values": {"refractive_index_at_long_wavelengths": 2.11, "electronic_permittivity": 4.46, "refractive_index_at_589_nm": 2.16, "refractive_index_at_589_nm_by_polarisation": {"at 64° from c": 2.12, "at 24° from a": 2.18, "along b": 2.18}, "birefringence_at_long_wavelengths": 0.055, "birefringence_at_589_nm": 0.06, "abbe_number": 30, "onset_of_direct_absorption_at_1_per_μm_eV": 5.06, "onset_above_band_gap_eV": 0.15, "onset_of_direct_absorption_at_10_per_μm_eV": 5.25, "direct_absorption_at_589_nm_per_μm": 0, "efficiency_of_an_ideal_solar_cell_0.5_μm_thick_by_direct_absorption_percent": 0.0}, "ground_state": {"method": "r²SCAN+U", "program": "dft", "energy_above_hull_meV_per_atom": 9, "magnetic_order": "antiferromagnetic", "kind_of_order_is_decided_in_this_method": false}, "notes_on_the_results": {"notes": ["Every transition is moved up by 0.92 eV, which makes the least direct gap 4.92 eV, as in HSE06. That is also its band gap, to within 0.02 eV.", "The transition across r²SCAN+U's least direct gap, at Γ, is forbidden or nearly so: its Kane energy 2|p|²/m is under 0.01 eV. The first transition at that point whose mean Kane energy is 1 eV or more lies 0.76 eV higher.", "Some polarisation reaches 1 per μm at 5.02 eV, and at 5.18 eV all of them do, a spread of 0.16 eV. The first polarisation lies at 28° from a and the last at 10° from c, 87° apart.", "Up to 12 eV, the mean ε₂, smoothed by 0.1 eV, has peaks of 7.6 at 6.1 eV and 4.8 at 10.7 eV.", "The remaining notes are on the crystal's structure and ground state.", "The magnetic order is undecided, since the lowest states are too close to rank with confidence."]}, "run_times": {"this_property": ["HSE06 single point with band energies (24 atoms, 16 k-points, bands at 3 k-points, spin-polarised): 71 s on 32 vCPUs (Intel Xeon).", "r²SCAN+U single point with independent-particle optics, 2 runs (24 atoms, 5×5×5 k-mesh, spin-polarised): 3.0 min (1 k-point for the optics, 86 empty bands) and 21 min (117 empty bands, k·p interpolation between the k-points) on 16 vCPUs.", "Together these used 7.0 vCPU-hours."]}}